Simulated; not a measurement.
{"formula": "La2Hf2O7", "space_group": "Fd-3m", "property": "surface energy and band edges", "of": {"face": "(1 1 0)", "terminations": ["LaHfO3, with 2 O at 1.56 Å beneath it as cut", "2 O, with LaHf at 0.34 Å beneath it as cut"]}, "method": {"name": "r²SCAN on a slab", "program": "dft"}, "notes": ["The cut breaks 9.7 La–O (2.33 to 2.64 Å) and 7.3 Hf–O (2.09 Å) bonds per nm², for the two new faces together.", "The slab's two sides differ, so its energy and stress are their means, and any pair of numbers is in the order of the terminations.", "The slab is bare and stoichiometric. A learned potential (PET-OMat) chose its cut.", "The values leave out spin–orbit coupling.", "The remaining notes are on the crystal's structure and ground state.", "The gap in r²SCAN is typically 20 to 30% too narrow, by our tests."], "caution": "Some of these results are doubtful; see the notes after them.", "structure": {"origin_choice": 2, "cell": {"a": 10.773}, "sites": [["La", "16c", 0, 0, 0], ["Hf", "16d", 0.5, 0.5, 0.5], ["O", "8a", 0.125, 0.125, 0.125], ["O", "48f", 0.42, 0.125, 0.125]], "relaxed_in": "r²SCAN", "starting_structure": "a calculated one from the Materials Project", "slab": {"atoms": 110, "thickness_A": 19.0, "surface_cell": {"a": 7.62, "b": 10.77, "gamma": 90.0}}}, "values": {"mean_surface_energy_J_per_m2": null, "ionisation_energy_eV": null, "electron_affinity_eV": null}, "ground_state": {"method": "r²SCAN", "program": "dft", "energy_above_hull_meV_per_atom": 0, "magnetic_order": "none"}, "notes_on_the_results": {"notes": ["As cut, the slab has an electric field inside, from a polar cut or from charge that passes between its sides, and it wasn't relaxed. Another termination of this face needn't have one. Such a field tilts a slab's levels, and makes its energy depend on its thickness. So its figures are unreliable, and none is given as a value.", "The remaining notes are on the crystal's structure and ground state.", "Learned potentials relaxed some other structures of this formula and put them higher, and DFT didn't calculate them, so one may still be lower."], "on_the_method": {"known_error": "None applies, since it gives no value."}}, "run_times": {"this_property": ["The learned potential PET-OMat, first guess at the structure, which DFT may not use (22 atoms): 12 s on 4 vCPUs (Intel Xeon).", "The learned potential PET-OMat, screening and relaxations of candidate slabs, 6 runs: from 70 s (at most 128 atoms, 1 face) to 8.8 min (at most 200 atoms, 1 face) on 16 vCPUs, summing to 27 min.", "r²SCAN single point, 19 runs: from 14 s (22 atoms, 66 k-points) to 18 min (176 atoms, 24 k-points, cell with vacuum) on 16 vCPUs, summing to 65 min.", "r²SCAN single point, 4 runs (22 atoms): from 12 s (40 k-points) to 42 s (90 k-points) on 4 vCPUs (AMD EPYC), summing to 85 s.", "r²SCAN single point, 4 runs (176 atoms, cell with vacuum): from 12 min to 15 min (both of those: 30 k-points) on 32 vCPUs, summing to 53 min.", "r²SCAN relaxation in a fixed cell, 2 runs (6 k-points, cell with vacuum): 64 s (66 atoms, 6 steps) and 1.9 min (110 atoms, 7 steps) on 16 vCPUs (AMD EPYC).", "r²SCAN single point with band energies (110 atoms, 6 k-points, bands at 14 k-points, cell with vacuum): 3.2 min on 16 vCPUs (AMD EPYC).", "r²SCAN single point with band energies, 2 runs (22 atoms, bands at 1 k-point): 8 s (3×3×3 k-mesh) and 9 s (16 k-points) on 4 vCPUs (AMD EPYC).", "HSE06 single point with band energies (22 atoms, 16 k-points, bands at 1 k-point): 19 s on 16 vCPUs (Intel Xeon).", "HSE06 single point (66 atoms, 4 k-points, cell with vacuum): 2.4 h on 16 vCPUs (AMD EPYC).", "Together these used 94 vCPU-hours.", "These runs were for 8 cuts of its faces together."]}}